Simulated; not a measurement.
{"formula": "RbBaVS4", "space_group": "P2_1/m", "property": "band gap under pressure", "method": {"name": "r²SCAN+rVV10, from cells of slightly less and more volume with the shape and atoms relaxed, at 0 K", "program": "dft", "known_error": "In our tests of r²SCAN on nine mostly stiff crystals without moments, the gap's dE/d ln V was on average 1.0 eV from the measured one and its dE/dP 7 meV per GPa, though a soft crystal's error per GPa can be many times that."}, "notes": ["The remaining notes are on the crystal's structure and ground state.", "The gap in r²SCAN+rVV10 is typically 20 to 30% too narrow, by our tests."], "structure": {"cell": {"a": 6.642, "b": 6.748, "c": 9.319, "beta": 109.3}, "sites": [["Rb", "2e", 0.1688, 0.25, 0.4112], ["Ba", "2e", 0.2805, 0.25, 0.9693], ["V", "2e", 0.6753, 0.25, 0.7859], ["S", "2e", 0.8378, 0.25, 0.0308], ["S", "2e", 0.8963, 0.25, 0.6641], ["S", "4f", 0.528, 0.0026, 0.2685]], "relaxed_in": "r²SCAN+rVV10", "starting_structure": "a calculated one from the Alexandria database"}, "values": {"gap_slope_with_pressure_meV_per_GPa": -90.9, "gap_slope_with_log_volume_eV": 1.63, "least_direct_gap_slope_with_log_volume_eV": 1.05, "hydrostatic_bulk_modulus_GPa": 17.9}, "ground_state": {"method": "r²SCAN+rVV10", "program": "dft", "energy_above_hull_meV_per_atom": 0, "band_gap_eV": 1.77, "magnetic_order": "none"}, "notes_on_the_results": {"notes": ["With 2% less and more volume (steps of 0.02 in ln V), and the shape and atoms relaxed, the pressure changes by +0.39 and −0.32 GPa, which is a bulk modulus of 17.9 GPa. Each 1% of volume changes a by 0.56%, b by 0.23% and c by 0.07%, and the angles too.", "The r²SCAN+rVV10 gap changes by −34 meV when squeezed and by +31 meV when stretched, so dE/d ln V is 1.63 eV and dE/dP is −90.9 meV per GPa.", "The least direct gap changes by −22 meV when squeezed and by +20 meV when stretched, so its dE/d ln V is 1.05 eV and its dE/dP is −58.6 meV per GPa."]}, "run_times": {"this_property": ["r²SCAN+rVV10 relaxation in a fixed cell, 9 runs (14 atoms, 96 k-points): from 18 s (4 steps) to 37 s (6 steps) on 16 vCPUs (Intel Xeon), summing to 3.8 min.", "r²SCAN+rVV10 single point with band energies, 3 runs (14 atoms, 24 k-points): from 9 s to 12 s (both of those: bands at 57 k-points) on 16 vCPUs (Intel Xeon), summing to 32 s.", "Together these used 69 vCPU-minutes."]}}